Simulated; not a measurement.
{"formula": "Cs3UCl6", "space_group": "P2_1/c", "property": "orbital make-up of the electronic states", "method": {"name": "r²SCAN+U (U = 1 eV on uranium), with Löwdin's projections of the states", "program": "dft", "known_error": "We haven't tested it with a U on an f shell, and without a U another choice of orbitals often changes a share by 10 to 60% of itself, and typically moves a centre by 0.1 eV, or by 0.3 for an early metal's d and 0.7 for a metal's p."}, "notes": ["The DFT code projects the states on free atoms' orbitals, made orthogonal by Löwdin's method, and our own script averages over energy, so counts and shares are approximate.", "A shell's centre is the mean energy of the middle 80% of its filled states, over all its element's atoms, and its marks are the means around their 10% and 90% points. Its count includes its share of the bonds, so a formally empty shell has one too.", "Energies are from the valence-band top, and states are counted down to −12 eV, or −17 for Cs 5p, U 6d and Cl 3p. A shell may have gaps between its marks, so its centre is a mean and needn't be a level. Weight in a distant band can pull a mark far out, and the centre too.", "The U lowers the filled states of the shell that it acts on and raises the empty ones, so these figures depend on its size.", "In reality the 5f states of U are much changed by spin–orbit coupling and by correlation, which are left out, so their figures are only a rough guide.", "The shares of the highest filled and the lowest empty state are means over any states that are degenerate with them. Those within 0.3 eV can differ, since a flatter band nearby can outweigh that state.", "The rest of the states lies in shells that aren't named, such as most elements' outer s, or in no orbital, as between the atoms. At the lowest empty state it is so large that the named shells are a poor description. Most metals' empty p shells aren't projected on, so their neighbours' counts and shares take in part of that weight.", "The empty d shell of Cs isn't projected on, so the other atoms' shares take in part of that weight.", "The d shell of U is wide enough to take in part of the neighbours' states, so its weight in the filled states can be too high.", "These states are calculated without spin–orbit coupling, which would split Cs 5p.", "The remaining notes are on the crystal's structure and ground state.", "The ground state's moments on uranium are the spins alone, without the orbital moments that spin–orbit coupling brings. The real moments on uranium, and their order, may be quite different, or they may vanish.", "In our tests on UO₂, CeO₂ and CeF₃, the gap in r²SCAN+U was about 1 to 3 eV too narrow (against the measured gaps in Chen and Kaltsoyannis, J. Phys. Chem. C 126, 11426, 2022; Lukens et al., Chemical Science, 2023; and Itoh et al., Journal of Luminescence, 2009).", "With spin–orbit coupling a gap in r²SCAN+U is usually too narrow, so it needn't be nearer the real one than the gap without.", "r²SCAN+U can choose the wrong magnetic order, or give one to a crystal that really has none."], "caution": "The crystal's structure or ground state is in some doubt; see the notes after the results.", "values": {"filled_shells": {"Cs 5p": {"electrons_per_atom": 6.0, "centre_eV": -9.16, "lower_mark_eV": -9.3, "upper_mark_eV": -9.1}, "U 6d": {"electrons_per_atom": 1.7, "centre_eV": null, "lower_mark_eV": null, "upper_mark_eV": -4.3}, "U 5f": {"electrons_per_atom": 3.2, "centre_eV": -0.07, "lower_mark_eV": -2.2, "upper_mark_eV": 0.0}, "Cl 3p": {"electrons_per_atom": 5.6, "centre_eV": -3.98, "lower_mark_eV": -4.7, "upper_mark_eV": -3.5}}, "shares_within_0.3_eV_of_the_valence_band_top_percent": {"U 5f": 96, "Cl 3p": 4, "the rest": 1}, "shares_within_0.3_eV_of_the_conduction_band_bottom_percent": {"U 5f": 85, "Cl 3p": 3, "U 6d": 2, "the rest": 9}, "shares_of_the_highest_filled_state_percent": {"U 5f": 96, "Cl 3p": 4}, "shares_of_the_lowest_empty_state_percent": {"the rest": 100}, "other_spins_edge_below_the_valence_band_top_eV": 3.36, "other_spins_edge_above_the_conduction_band_bottom_eV": 0.06, "top_and_bottom_have_opposite_spins": false}, "structure": {"cell": {"a": 8.092, "b": 8.671, "c": 13.822, "beta": 123.63}, "sites": [["Cs", "2a", 0, 0, 0], ["Cs", "4e", 0.2161, 0.0687, 0.7433], ["U", "2d", 0.5, 0, 0.5], ["Cl", "4e", 0.175, 0.1729, 0.453], ["Cl", "4e", 0.2623, 0.7366, 0.4266], ["Cl", "4e", 0.3973, 0.0571, 0.276]], "relaxed_in": "r²SCAN+U (U = 1 eV on uranium)", "starting_structure": "a calculated one from the Alexandria database"}, "ground_state": {"method": "r²SCAN+U", "program": "dft", "energy_above_hull_meV_per_atom": 16, "magnetic_order": "ferromagnetic", "kind_of_order_is_decided_in_this_method": false}, "notes_on_the_results": {"notes": ["Part of U 6d lies far down, among the s bands, which pull its lower mark down to −16.2 eV, and can pull its centre too, which comes out at −6.58 eV, so neither is given as a value.", "The highest energy at which Cs 5p holds most of the states is −9.03 eV, and the next band begins 3.95 eV above that.", "The remaining notes are on the crystal's structure and ground state.", "The crystal lies 16 meV per atom above another structure of this formula, one built by analogy with a form of Cs₃PrCl₆, in space group C2/c.", "The magnetic order is undecided, since the lowest states are too close to rank with confidence. The spins lie 8.1 Å or more apart and hardly couple, so they would be paramagnetic at all but the lowest temperatures.", "The electrons with a U may settle in several states, and this is the lowest that a search found in this cell."]}, "run_times": {"this_property": ["r²SCAN+U single point with density of states (20 atoms, 3×3×3 k-mesh, 245-point k-mesh for the density of states, spin-polarised): 86 s on 16 vCPUs (AMD EPYC)."]}}